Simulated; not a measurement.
{"formula": "NiNb2O6", "space_group": "C2/m", "property": "magnetic ordering temperature, exchange couplings and magnons", "method": {"name": "r²SCAN+U (U = 2.4 eV on Ni) fit to collinear orders' energies, with a classical Monte Carlo", "program": "The DFT code and UppASD 6.0.2", "known_error": "On oxides and fluorides with a U it was mostly too low, and came within a quarter of the measured ordering temperature for 7 of 9 in our first test but only 1 of 11 in a second, where it gave 0.1 to 2 times the measured one, and it was far too high for a ferromagnetic iodide."}, "notes": ["The couplings are from the energies of collinear orders, with the relaxed crystal held. 19 runs were made, in cells of up to 36 atoms. The k-meshes have 24 to 48 points.", "The magnons are from linear spin-wave theory without anisotropy.", "The Curie–Weiss temperature is much rougher than an ordering temperature, and can have the wrong sign where couplings compete.", "A coupling's neighbours are the number of such pairs that an atom of its first site has, on average.", "With the same couplings, quantum spins S would have mean-field and Curie–Weiss temperatures (S + 1)/S times as large as these classical ones.", "With a U the couplings and magnons may still be too strong. Classical spins order too low, which can hide that in the temperature.", "The remaining notes are on the crystal's structure and ground state.", "In our tests on oxides of divalent Mn or Ni, the gap in r²SCAN with a U was mostly too narrow, by up to 1.8 eV.", "r²SCAN+U can choose the wrong magnetic order, or give one to a crystal that really has none."], "caution": "Some of these results are doubtful; see the notes after them.", "values": {"neel_temperature_K": 25, "mean_field_temperature_K": 44, "curie_weiss_temperature_K": -32, "model_keeps_the_order": true, "magnon_bandwidth_meV": 13, "fastest_magnon_speed_km_per_s": 8.2, "slowest_magnon_speed_km_per_s": 1.2, "mean_spins_with_what_they_induce_μB": {"Ni": 2.0}, "chief_couplings": [{"pair": "Ni–Ni", "distance_Å": 2.97, "neighbours": 1, "spins": "opposed", "J_meV": -3.01}, {"pair": "Ni–Ni", "distance_Å": 4.72, "neighbours": 2, "spins": "opposed", "J_meV": 0.08}, {"pair": "Ni–Ni", "distance_Å": 5.61, "neighbours": 4, "spins": "parallel", "J_meV": 0.1}, {"pair": "Ni–Ni", "distance_Å": 6.29, "neighbours": 1, "spins": "opposed", "J_meV": -0.04}, {"pair": "Ni–Ni", "distance_Å": 6.59, "neighbours": 2, "spins": "parallel", "J_meV": 0.75}, {"pair": "Ni–Ni", "distance_Å": 6.64, "neighbours": 1, "spins": "opposed", "J_meV": -1.7}, {"pair": "Ni–Ni", "distance_Å": 7.23, "neighbours": 2, "spins": "opposed", "J_meV": -2.62}, {"pair": "Ni–Ni", "distance_Å": 7.37, "neighbours": 2, "spins": "parallel", "J_meV": -0.17}]}, "measured": ["Measured on NiNb2O6 (Pbcn): Néel temperature 5.7 K (give or take 0.3, by muon spin relaxation, on a powder).", "Measured on NiNb2O6 (columbite, Pbcn): Néel temperature 5.7 K."], "structure": {"cell": {"a": 9.07, "b": 6.591, "c": 7.371, "beta": 112.35}, "sites": [["Ni", "4i", 0.3407, 0, 0.8377], ["Nb", "2a", 0, 0, 0], ["Nb", "2c", 0, 0, 0.5], ["Nb", "4i", 0.3457, 0, 0.3155], ["O", "4g", 0, 0.2908, 0], ["O", "4i", 0.1057, 0, 0.3011], ["O", "4i", 0.2332, 0, 0.0396], ["O", "4i", 0.4327, 0, 0.6236], ["O", "8j", 0.1571, 0.2003, 0.6593]], "relaxed_in": "r²SCAN+U (U = 2.4 eV on Ni)", "starting_structure": "a calculated one from the Materials Project"}, "ground_state": {"method": "r²SCAN+U", "program": "dft", "energy_above_hull_meV_per_atom": 65, "magnetic_order": "antiferromagnetic"}, "notes_on_the_results": {"notes": ["Some of its fitted couplings may be false, so none of these values can be relied on.", "They are fitted to E = −Σ J e·e over pairs of unit vectors, so a positive J favours parallel spins. There are 9 couplings, out to 7.4 Å, which take in those of longer bonds. Of the couplings, 1 is too small to tell from none, and taken as none. The fit misses the energies by 0.01 meV per spin, where those energies span 10 meV per spin.", "All of one atom's couplings add up to: Ni +11.4 meV. In such a sum each counts as positive where it favours this order. In the model, parallel spins lie 9.8 meV per spin above this order, with the structure held.", "In the model this order is stable against every small turn, so no spiral, canting or other order lies lower.", "The fit has strong couplings of opposite signs at about 6.6 Å. They may stand in for a longer bond that it lacks, in which case its ordering temperature and magnons may be far off.", "The remaining notes are on the crystal's structure and ground state.", "The crystal lies 65 meV per atom above another structure of this formula, a measured one (COD 2002316) in space group Pbcn."]}, "run_times": {"this_property": ["r²SCAN+U single point, 2 runs (18 atoms, 48 k-points, spin-polarised): 18 to 26 s each on 4 vCPUs (AMD EPYC).", "r²SCAN+U single point, 17 runs (36 atoms, spin-polarised): from 10 s to 22 s (both of those: 24 k-points) on 16 vCPUs (AMD EPYC), summing to 4.3 min.", "UppASD, classical Heisenberg Monte Carlo temperature scan with the model's ground state and spin waves (2 spins and 15 couplings per cell, supercells of some thousands of spins): 26 s on 16 vCPUs (AMD EPYC).", "Together these used 79 vCPU-minutes."]}}